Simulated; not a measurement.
{"formula": "GaVO3", "space_group": "P2_1/m", "property": "relaxed structure and formation energy", "method": {"name": "r²SCAN+U (U = 1 eV on V)", "program": "dft", "known_error": "On oxides and halides with a U in our tests, it missed measured formation enthalpies by 0.03 eV per atom and volumes by 1% on average. Its competing phases and elements may have used one too. Put on one zero, their energies agreed within 0.13 meV per atom in nine of ten, but about one magnetic run in fifty ended in another state."}, "notes": ["A learned potential took the relaxation's first steps, and DFT finished it. No distortion of lower symmetry was looked for, except any that an order of spins or orbitals brings, so the crystal may be unstable against one.", "The hull is built from a list of measured and predicted phases of these elements, in the same method. Most of those were relaxed by a learned potential and then loosely by DFT, which in a few left the potential's cell as it was.", "The energies of the metals with a U, and of O₂, F₂ and Cl₂, each have a shift that is fitted to measured formation enthalpies.", "A label such as O1 counts that element's sites, in the structure's order.", "The formation energy is relative to α-Ga, V's fitted energy and O₂'s fitted energy.", "Its gap is called direct or indirect in the zone of the magnetic cell, which is twice as large as the crystal's primitive cell and folds its bands.", "In our tests on oxides, the gap in r²SCAN with a U missed measured ones by 0.5 eV on average, and was about as often too wide as too narrow.", "r²SCAN+U can choose the wrong magnetic order, or give one to a crystal that really has none."], "caution": "Some of these results are doubtful; see the notes after them.", "structure": {"cell": {"a": 5.068, "b": 3.118, "c": 7.317, "beta": 100.73}, "sites": [["Ga", "2e", 0.1533, 0.25, 0.1538], ["V", "2e", 0.2748, 0.25, 0.582], ["O", "2e", 0.4662, 0.25, 0.36], ["O", "2e", 0.7881, 0.25, 0.9628], ["O", "2e", 0.966, 0.25, 0.3579]], "relaxed_in": "r²SCAN+U (U = 1 eV on V)", "before_relaxation": {"source": "a calculated one from the Alexandria database", "space_group": "P2_1/m", "cell": {"a": 5.162, "b": 3.19, "c": 7.467, "beta": 101.92}, "sites": [["Ga", "2e", 0.1467, 0.25, 0.1562], ["V", "2e", 0.2777, 0.25, 0.5839], ["O", "2e", 0.4645, 0.25, 0.3624], ["O", "2e", 0.7913, 0.25, 0.9553], ["O", "2e", 0.9634, 0.25, 0.3579]]}}, "values": {"formation_energy_eV_per_atom": -2.242, "energy_above_hull_meV_per_atom": 114, "band_gap_eV": 1.98, "gap_is_direct": false, "least_direct_gap_eV": 2.0, "density_g_per_cm3": 4.93, "volume_Å3_per_atom": 11.36, "magnetic_order": "antiferromagnetic", "kind_of_order_is_decided_in_this_method": true, "net_moment_μB_per_formula_unit": 0.0, "dimensions_of_bonding": 3, "is_polar": false, "nearest_neighbours_Å": {"Ga–O": 1.83, "V–O": 2.03}, "neighbours": {"Ga": "5 O at 1.83 to 2.10 Å [GaO₅ trigonal bipyramid]", "V": "6 O (2 at 2.03, 2 at 2.04 and 2 at 2.08 Å) [distorted VO₆ trigonal prism]", "O1": "1 Ga at 1.97 Å and 3 V (2 at 2.03 and 1 at 2.04 Å)", "O2": "3 Ga (2 at 1.83 and 1 at 2.10 Å, the nearest two 117° apart)", "O3": "1 Ga at 1.91 Å and 3 V (1 at 2.04 and 2 at 2.08 Å)"}, "shortest_distances_of_other_pairs_Å": {"Ga–Ga": 2.93, "Ga–V": 3.08, "V–V": 3.12}, "lowest_mixture_of_other_formulas": [{"formula": "Ga2O3", "space_group": "C2/m", "share_of_atoms": 0.5, "formation_energy_eV_per_atom": -2.176, "structure_is_from": "the Materials Project"}, {"formula": "V2O3", "space_group": "C2/c", "share_of_atoms": 0.5, "formation_energy_eV_per_atom": -2.517, "structure_is_from": "the Materials Project"}], "energy_above_that_mixture_meV_per_atom": 104}, "notes_on_the_results": {"notes": ["Through its 5 O, Ga shares edges with 2 Ga and 1 V, and corners with 2 Ga (Ga–O–Ga 117°) and 4 V. Through its 6 O, V shares edges with 1 Ga and 6 V, and corners with 4 Ga.", "The crystal lies 114 meV per atom above another structure of this formula, one from our own calculations in space group C2/c. That structure has a formation energy of −2.356 eV per atom and 10.8 Å³ per atom, and is listed with 20 atoms in its primitive cell. On its own mesh of k-points, that structure's gap is 1.6 eV in r²SCAN+U (a full calculation may find another magnetic order, and a gap that differs by about 1 eV).", "Occupations of the d shells' natural orbitals, out of 1 for each spin, with U = 1 eV on V: V, majority 0.99, 0.98, 0.24, 0.21, 0.17 and minority 0.20, 0.17, 0.13, 0.09, 0.07.", "The electrons with a U may settle in several states, and this is the lowest that a search found in this cell."]}, "run_times": {"relaxation_and_ground_state": ["The learned potential PET-OMat, first guess at the structure, which DFT may not use (10 atoms): 8 s on 4 vCPUs (AMD EPYC).", "r²SCAN+U single point, 15 runs: from 7 s (10 atoms, 80 k-points, light settings) to 17 s (20 atoms, 48 k-points, spin-polarised, light settings) on 4 vCPUs (AMD EPYC), summing to 3.3 min.", "r²SCAN+U single point, 6 runs (spin-polarised): from 7 s (20 atoms, 48 k-points, light settings) to 23 s (20 atoms, 192 k-points) on 16 vCPUs (AMD EPYC), summing to 70 s.", "r²SCAN+U search for the lowest filling of the orbitals, 2 runs (spin-polarised, light settings): 10 s (10 atoms, 30 k-points) and 16 s (20 atoms, 12 k-points) on 4 vCPUs (AMD EPYC).", "r²SCAN+U relaxation, 2 runs (spin-polarised): 11 s (10 atoms, 72 k-points, 7 steps) and 22 s (20 atoms, 40 k-points, 6 steps) on 16 vCPUs (AMD EPYC).", "r²SCAN+U single point with band energies, 3 runs (20 atoms, 192 k-points, spin-polarised): from 24 s (bands at 155 k-points) to 29 s (bands at 45 k-points) on 16 vCPUs (AMD EPYC), summing to 79 s.", "Together these used 64 vCPU-minutes."]}}